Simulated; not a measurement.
{"step": "H in the O vacancy → the vacancy + H on a nearby anion, in a cell of charge +1", "site": "a vacancy of O", "place": "2.4 Å into the bixbyite In₂O₃ from interface 1, bixbyite In₂O₃(001) under amorphous Al₂O₃", "stack": "amorphous Al₂O₃ on bixbyite In₂O₃(001)", "series": ["the reactions of one O vacancy (at O100, a vacancy of O) in a stack of amorphous Al₂O₃ on bixbyite In₂O₃(001), by the reagent", "the step H in the O vacancy → the vacancy + H on a nearby anion, in a cell of charge +1, at the O vacancy of bixbyite In₂O₃ in a stack of amorphous Al₂O₃ on bixbyite In₂O₃(001), by its depth at interface 1, bixbyite In₂O₃(001) under amorphous Al₂O₃"], "model": "The clean cell has 230 atoms and is 10.2 × 10.2 Å in the plane. It repeats 15 Å of bixbyite In₂O₃ and 12 Å of amorphous Al₂O₃, with no vacuum. The periodic stack has 15 Å of bixbyite In₂O₃(001), at its own lattice, and 12 Å of amorphous Al₂O₃, with two abrupt interfaces and no hydrogen. The glass was melted and quenched between the crystal's faces, with springs to keep the crystal whole, on the learned potential NEP89, and then annealed on the learned potential PET-MAD, while a restraint kept the layers from polarising along the normal. This one was chosen from 8 that r²SCAN relaxed, by their energies, gaps, built-in fields and odd coordinations. r²SCAN aged it by keeping whichever of 140 local disturbances lowered it, and relaxed its atoms and its period. It is one model of many possible local structures. The disorder of so small a cell leaves a built-in field of about 0.5 V/nm in the film, in HSE06, which shifts its levels with depth.", "method": "Plane-wave PAW DFT in our DFT code, with waves that fade out about a cutoff of 510 eV and end at 561, the one k-point (¼, ¼, ¼) and 0.01 eV of Gaussian smearing. A model of springs sketched routes for this step, with its possible partners and the sides from which they meet. A learned potential followed those, and proposed 4 routes. The meta-GGA r²SCAN took a single point at each one's top, and relaxed the ends of each, with all atoms free in a fixed lattice. It ran a climbing-image nudged elastic band of five inner images on 1 of them. The screened hybrid HSE06 then relaxed that route's ends and band again. The values in the double range-separated hybrid HISS are single points on HSE06's structures. A charge's periodic images are removed by this study's own solution of Komsa and Pasquarello's model for layered dielectrics. A band edge is the bulk's in the same functional, lined up by the potential in its layer. Every functional's start, top and end were solved with a search for lower electronic states. This is one step at one site of one model, and another mechanism can be lower. The energies have no vibrations, tunnelling or temperature.", "known_errors": "Against 10 measured activation energies of H₂'s reaction with dangling bonds and of the H's loss, with zero-point terms, HSE06 was 0.35 eV off on average (16% of their size). That missed our marks, but beat predicting no change between like cases. The others' mean misses were: HISS 0.36 eV (17%), r²SCAN 0.39 eV (18%). At the Si and Ge of a channel, its barriers counted from H₂ in the gas were on average 0.33 eV too low (21%), and its energies to free an H atom 0.48 eV too high (18%). Some of the measured barriers count from H₂ dissolved in the oxide, which could move that first error by 0.1 eV (6%) either way. Those are all in Si, SiGe, SiC or SiO₂, and no other material's, passivant's or step's energy was checked. In 162 cases drawn at random, a wider search from another seed found a top over 0.1 eV lower in r²SCAN for 11, by up to 1.05 eV (65% of its barrier). In 124 cases, VASP's r²SCAN barrier on the same structures differed by 0.01 eV on average (0.9%).", "notes": ["In r²SCAN another route's end, with the products placed otherwise, lies 0.19 eV under this one's, so the barrier from there is that much higher."], "conventions": "The reaction energy is the end's less the start's. Each is this route's own local minimum, with the reactants or the products side by side, and their lowest form can lie well under it. Atoms keep their numbers in the clean stack, but for added ones and the site's own H, which follow those, and z runs across the layers. Each near atom is given in one periodic image, so a bond may cross the cell's edge. An IAO charge is an atom's charge in our DFT code's intrinsic atomic orbitals. This thin cell's gap is wider than the bulk's, so it can hold a carrier on atoms that it would leave in a thick layer.", "bonds_in_HSE06": {"broken": ["In39–H231", "In48–O97"], "formed": ["O97–H231", "Al156–O206"]}, "barrier_eV": {"HSE06": 1.71, "HISS": 2.0, "r²SCAN": 1.68}, "reverse_barrier_eV": {"HSE06": 0.81, "HISS": 0.91, "r²SCAN": 0.7}, "reaction_energy_eV": {"HSE06": 0.91, "HISS": 1.09, "r²SCAN": 0.98}, "agreement_of_the_functionals": {"spread_of_the_barrier": "0.32 eV, or 19% of HSE06's barrier", "all_give_the_reaction_energy_one_sign": true}, "paths": {"HSE06": {"distance_along_it_angstrom": [0.0, 0.45, 1.04, 1.52, 1.99, 2.53, 3.11], "uncorrected_energy_eV": [0.0, 0.11, 0.84, 1.71, 1.01, 0.93, 0.88], "lengths_angstrom": {"In39–H231": [2.05, 2.04, 2.27, 2.47, 2.76, 3.05, 3.23], "In48–O97": [2.14, 2.17, 2.28, 2.28, 2.34, 2.68, 2.84], "In48–H231": [2.09, 2.02, 1.95, 2.03, 2.25, 2.2, 2.16], "O97–H231": [2.77, 2.52, 1.98, 1.38, 0.98, 0.98, 0.98], "Al156–O206": [2.9, 2.91, 2.84, 2.84, 2.76, 2.51, 2.14]}}, "r²SCAN": {"distance_along_it_angstrom": [0.0, 0.46, 1.02, 1.51, 1.92, 2.38, 2.87], "uncorrected_energy_eV": [0.0, 0.11, 0.81, 1.67, 1.1, 1.0, 0.96], "lengths_angstrom": {"In39–H231": [2.07, 2.1, 2.31, 2.56, 2.8, 3.01, 3.21], "In48–O97": [2.15, 2.18, 2.3, 2.32, 2.37, 2.61, 2.81], "In48–H231": [2.06, 2.01, 1.93, 1.99, 2.2, 2.2, 2.14], "O97–H231": [2.77, 2.51, 2.0, 1.39, 1.0, 0.99, 0.98], "Al156–O206": [2.78, 2.76, 2.69, 2.67, 2.61, 2.28, 2.11]}}}, "hydrogen's_vibrations_in_r²SCAN": {"moving_atoms_with_all_others_held": ["H231"], "harmonic_modes_per_cm": {"start": [640, 762, 1117], "top": ["1435i", 640, 1198], "end": [626, 888, 3128]}, "zero_point_energy_to_add_eV": {"barrier": {"H": -0.042, "D": -0.03}, "reverse_barrier": {"H": -0.174, "D": -0.123}, "reaction_energy": {"H": 0.132, "D": 0.093}}}, "rates": {"about": "Estimates as (kT/h) exp(−barrier/kT), with any zero-point term above, and with no entropy or tunnelling. They are for atoms that already lie as at that end, so the supply of a reactant isn't in them. A barrier under 0.15 eV has none, nor has a path with no top between its ends, or an end that is held or that lies over a dip. The isotope ratio is from the harmonic partition functions of the modes above. An error of 0.1 eV is a factor of 18 at 125 °C, and of 6 at 400 °C.", "forward at 125 °C": {"log10_per_second": {"HSE06": -8.2, "HISS": -11.9, "r²SCAN": -7.8}, "spread_in_decades": 4.1, "rate_over_that_with_D_for_every_moving_H": 1.6}, "forward at 400 °C": {"log10_per_second": {"HSE06": 0.7, "HISS": -1.5, "r²SCAN": 0.9}, "spread_in_decades": 2.4, "rate_over_that_with_D_for_every_moving_H": 1.5}, "reverse at 125 °C": {"log10_per_second": {"HSE06": 4.9, "HISS": 3.6, "r²SCAN": 6.3}, "spread_in_decades": 2.7, "rate_over_that_with_D_for_every_moving_H": 4.6}, "reverse at 400 °C": {"log10_per_second": {"HSE06": 8.4, "HISS": 7.6, "r²SCAN": 9.2}, "spread_in_decades": 1.6, "rate_over_that_with_D_for_every_moving_H": 2.5}}, "electrons_in_HSE06": {"gap of bixbyite In₂O₃, eV": 2.6, "start": {"iao_charges": {"H231": -0.24, "In48": 1.2, "In39": 1.15, "In40": 1.21, "In46": 1.25, "O97": -0.81}, "localised orbitals over the valence edge of bixbyite In₂O₃": [{"eV": 5.35, "spin": "both", "filling": 0.0, "largest_shares": {"In46": 0.07, "In48": 0.06, "H231": 0.04, "O87": 0.04}}]}, "top": {"iao_charges": {"H231": 0.12, "In48": 1.11, "In39": 1.02, "In40": 1.16, "In46": 1.23, "O97": -0.8}, "localised orbitals over the valence edge of bixbyite In₂O₃": [{"eV": 1.5, "spin": "both", "filling": 1.0, "largest_shares": {"H231": 0.25, "O97": 0.17, "In39": 0.08, "In48": 0.05}}, {"eV": 4.66, "spin": "both", "filling": 0.0, "largest_shares": {"In39": 0.07, "In40": 0.04, "H231": 0.04, "O102": 0.03}}]}, "end": {"iao_charges": {"H231": 0.32, "In48": 0.77, "In39": 1.11, "In40": 1.15, "In46": 1.2, "O97": -0.75}, "localised orbitals over the valence edge of bixbyite In₂O₃": [{"eV": 1.44, "spin": "both", "filling": 1.0, "largest_shares": {"In48": 0.23, "H231": 0.14, "O172": 0.07, "In39": 0.07}}, {"eV": 4.51, "spin": "both", "filling": 0.0, "largest_shares": {"In39": 0.1, "In48": 0.05, "O66": 0.04, "O87": 0.03}}]}}, "ends_in_HSE06": {"start": [{"atom": "H231", "bonds_angstrom": {"In39": 2.045, "In48": 2.089}, "bond_angles_degrees": [139.5]}, {"atom": "In48", "bonds_angstrom": {"H231": 2.089, "O172": 2.12, "O206": 2.126, "O97": 2.142, "O114": 2.203, "O193": 2.305}}, {"atom": "In39", "bonds_angstrom": {"H231": 2.045, "O102": 2.138, "O70": 2.152, "O83": 2.155, "O66": 2.16, "O87": 2.258}}, {"atom": "In40", "bonds_angstrom": {"O81": 2.095, "O101": 2.127, "O72": 2.137, "O85": 2.145, "O66": 2.189}}, {"atom": "In46", "bonds_angstrom": {"O206": 2.036, "O205": 2.039, "O87": 2.086, "O101": 2.12}, "bond_angles_degrees": [91.2, 97.6, 98.9, 102.1, 120.8, 133.4]}, {"atom": "O97", "bonds_angstrom": {"In48": 2.142, "In45": 2.187, "In37": 2.242, "In34": 2.365}, "bond_angles_degrees": [93.0, 95.3, 98.7, 109.1, 126.1, 127.6]}], "end": [{"atom": "H231", "bonds_angstrom": {"O97": 0.977}}, {"atom": "In48", "bonds_angstrom": {"O206": 2.116, "O172": 2.127, "O114": 2.274, "O193": 2.389}, "bond_angles_degrees": [66.2, 73.2, 77.5, 96.7, 99.8, 138.5]}, {"atom": "In39", "bonds_angstrom": {"O102": 2.119, "O66": 2.136, "O70": 2.16, "O83": 2.167, "O87": 2.265}}, {"atom": "In40", "bonds_angstrom": {"O81": 2.124, "O85": 2.138, "O101": 2.146, "O72": 2.164, "O66": 2.186}}, {"atom": "In46", "bonds_angstrom": {"O205": 2.036, "O87": 2.1, "O206": 2.102, "O101": 2.122}, "bond_angles_degrees": [91.0, 93.6, 96.6, 106.6, 125.3, 134.3]}, {"atom": "O97", "bonds_angstrom": {"H231": 0.977, "In37": 2.217, "In34": 2.265, "In45": 2.274}, "bond_angles_degrees": [100.2, 101.0, 101.0, 103.8, 104.1, 140.8]}]}, "near_atoms_in_HSE06_angstrom": {"start": {"H231": [-0.81, -0.95, 0.19], "O97": [0.81, 1.29, 0.43], "In48": [-0.22, 0.11, 1.89], "In39": [-0.07, -2.36, -1.1], "O83": [1.31, -1.02, -2.07], "In34": [2.44, 0.51, -1.09], "O81": [-1.52, 1.35, -2.03], "In37": [-0.09, 2.7, -1.07], "In40": [-2.76, -0.12, -1.21], "O66": [-1.47, -1.4, -2.43], "O172": [1.38, -1.12, 2.55], "O68": [1.25, 1.72, -2.46], "O206": [-1.83, -1.03, 2.7], "O114": [-1.72, 1.51, 2.67], "O102": [1.25, -3.3, 0.29], "In45": [2.14, 2.69, 1.46], "In46": [-2.46, -2.53, 1.48], "O87": [-1.53, -3.68, 0.01], "O101": [-3.72, -1.4, 0.2], "O193": [0.53, 1.09, 3.83], "O104": [3.63, 1.79, 0.23], "Al151": [1.99, 0.09, 3.69], "O86": [1.37, 4.03, -0.22], "Al143": [-2.84, 0.21, 3.62], "Al156": [-1.04, -3.17, 4.49]}, "top, those over 0.1 Å from the start": {"H231": [0.0, 0.0, 0.0], "O97": [0.73, 1.14, 0.3], "In48": [-0.27, 0.0, 2.01], "In39": [-0.02, -2.24, -1.03], "O206": [-1.88, -1.1, 2.76]}, "end, those over 0.1 Å from the start": {"H231": [0.33, 0.6, 0.19], "O97": [0.97, 1.34, 0.13], "In48": [-0.38, -0.32, 2.01], "In34": [2.6, 0.52, -1.22], "In37": [-0.01, 2.8, -1.22], "In40": [-2.66, -0.1, -1.14], "O172": [1.4, -1.28, 2.67], "O68": [1.33, 1.74, -2.57], "O206": [-1.82, -1.42, 3.1], "O114": [-1.81, 1.3, 2.72], "In46": [-2.46, -2.63, 1.51], "O193": [0.45, 0.96, 3.85], "Al143": [-2.91, 0.13, 3.75], "Al156": [-1.15, -3.03, 4.35]}}, "run_times": ["r²SCAN relaxation in our DFT code (230 atoms): 73 s on 16 vCPUs (AMD EPYC).", "r²SCAN single point with a search for lower states in our DFT code, 4 runs (230 atoms): 100 to 206 s each on 16 vCPUs (AMD EPYC, Intel Xeon).", "sketches of the reaction's routes from a model of springs: 5 s on 2 vCPUs (AMD EPYC).", "searches for saddles and their ends with a learned potential, and not DFT (230 atoms): 42 s on one shared H100.", "r²SCAN single point in our DFT code, 4 runs (230 atoms): 33 to 55 s each on 16 vCPUs (AMD EPYC, Intel Xeon).", "r²SCAN relaxation of a reaction's end in our DFT code, 8 runs (230 atoms): 67 to 109 s each on 16 vCPUs (AMD EPYC, Intel Xeon).", "r²SCAN elastic band in our DFT code (230 atoms): 1,399 s on 16 vCPUs (Intel Xeon).", "HSE06 relaxation in our DFT code (230 atoms): 186 s on 16 vCPUs (AMD EPYC).", "HSE06 single point with a search for lower states in our DFT code (230 atoms): 371 s on 32 vCPUs (AMD EPYC).", "HSE06 relaxation of a reaction's end in our DFT code, 2 runs (230 atoms): 11 to 15 s each on one H200.", "HSE06 elastic band in our DFT code (230 atoms): 105 s on one H200.", "HSE06 single point with a search for lower states in our DFT code, 3 runs (230 atoms): 28 to 33 s each on one H200.", "HISS single point with a search for lower states in our DFT code, 3 runs (230 atoms): 45 to 51 s each on one H200.", "HISS single point with a search for lower states in our DFT code (230 atoms): 462 s on 32 vCPUs (AMD EPYC).", "r²SCAN displacements of hydrogen in our DFT code, 3 runs (230 atoms): 123 to 201 s each on 16 vCPUs (AMD EPYC, Intel Xeon)."]}